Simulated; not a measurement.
{"formula": "Zr2WO4(PO4)2", "space_group": "Pbcn", "property": "effective masses", "method": {"name": "r²SCAN without spin–orbit coupling or phonons, as the bare bands' conductivity masses, averaged over each edge's carriers at 300 K", "program": "The DFT code and BoltzTraP2 26.3.1"}, "notes": ["A carrier's mass is the harmonic mean over directions.", "The distance to the next band is the least at one k-point, among the states within 0.1 eV of the edge.", "A density-of-states mass gives the effective density of states at 300 K, and can lie under the conductivity mass where a band isn't parabolic.", "Coordinates of k are in the reciprocal axes of the conventional cell.", "The remaining notes are on the crystal's structure and ground state.", "In a wide-gap oxide of Ti, V, Nb, Ta, Mo or W, the gap in r²SCAN is typically 0 to 15% below the measured edge of absorption, by our tests."], "caution": "Some of these results are doubtful; see the notes after them.", "values": {"electron_mass_mₑ": 3.4, "electron_masses_by_direction_mₑ": {"along c": 1.2, "along b": 21, "along a": 30}, "electron_density_of_states_mass_mₑ": 6.3, "effective_density_of_conduction_states_at_300_K_per_cm3": 4e+20, "conduction_bottom_at": "near k = (0, 0.33, 0)", "distance_to_the_next_conduction_band_eV": 0.0, "hole_mass_mₑ": 12, "hole_masses_by_direction_mₑ": {"along a": 9.4, "along b": 9.9, "along c": 25}, "hole_density_of_states_mass_mₑ": 9.7, "effective_density_of_valence_states_at_300_K_per_cm3": 7.6e+20, "valence_top_at": "Γ", "distance_to_the_next_valence_band_eV": 0.0}, "structure": {"cell": {"a": 12.385, "b": 9.23, "c": 9.407}, "sites": [["Zr", "8d", 0.1307, 0.226, 0.0479], ["W", "4c", 0, 0.5384, 0.25], ["P", "8d", 0.1433, 0.1169, 0.3947], ["O", "8d", 0.0279, 0.1698, 0.4168], ["O", "8d", 0.0701, 0.3503, 0.8727], ["O", "8d", 0.0939, 0.4263, 0.1602], ["O", "8d", 0.1517, 0.0449, 0.9289], ["O", "8d", 0.1764, 0.1412, 0.239], ["O", "8d", 0.2192, 0.2008, 0.4935]], "relaxed_in": "r²SCAN", "starting_structure": "a calculated one from the Materials Project"}, "ground_state": {"method": "r²SCAN", "program": "dft", "energy_above_hull_meV_per_atom": 5, "magnetic_order": "none"}, "notes_on_the_results": {"on_the_method": {"known_error": "We have no test on bands as narrow as its electrons' and holes', whose masses depend strongly on the functional, and whose real carriers often hop as small polarons."}}, "run_times": {"this_property": ["r²SCAN single point with band energies, 6 runs (68 atoms, 8 k-points): from 14 s (bands at 1 k-point) to 3.6 min (bands at 320 k-points) on 16 vCPUs (AMD EPYC), summing to 11 min.", "BoltzTraP2, band interpolation and Boltzmann transport (68 atoms, 24 bands, 360 irreducible k-points): 5 s on 4 vCPUs (AMD EPYC).", "Together these used 3.0 vCPU-hours."]}}